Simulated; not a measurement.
{"material": "amorphous AlNbO₄ on InAs", "family": "amorphous insulators on silicon, germanium and other cubic channels", "design": {"channel": "InAs", "host": "Al", "guest": "Nb", "share": 0.5, "nitrogen": 0}, "what": "one periodic stack of amorphous AlNbO₄ and InAs(001), with two interfaces", "formula": "Al27In48Nb27As40O120", "method": "A stack is periodic, with two abrupt interfaces on InAs(001), and has no native oxide, interlayer, hydrogen or fixed charge. Both of the channel's faces end in In. The insulator has just enough extra anions to take the electrons of the faces' cut bonds. The insulator was melted and quenched between the faces by the learned potential PET-MAD, with every mass set to 25 u, under restraints that keep the channel whole, its back bonds free of anions, the anions apart and the film unpolarised. Then r²SCAN relaxed it for up to about eight steps at one k-point, with the channel's inner planes held, and lined up the two sides by the potentials at their atoms. The insulator's edges are medians over 6 cells of the glass alone, which PET-MAD quenched and r²SCAN relaxed. They are from PBE0 with 1/ε∞ of exact exchange, in one snapshot of PET-MAD's zero-point and 300 K vibrations. The channel's edges are HSE06's at r²SCAN's lattice, with the valence edge raised as spin–orbit coupling raises r²SCAN's. The code is our DFT code, but for the channel's lattice and spin–orbit shift and the glass's ε∞, which are VASP's.", "check_against_measurements": {"summary": "This method failed its check, against internal photoemission from one group on 12 channels and photoemission from seven groups on silicon. Between channels, a change in the insulator's conduction edge over the channel's valence edge was 0.68 eV off (root mean square), where 0.5 was allowed and predicting no change gives 0.70. A change of insulator was 0.69 eV off for electrons, against 0.64, and 0.87 for holes, against 0.92. Without silica, both were about twice as far off as predicting no change. Against internal photoemission, the conduction edges of insulators other than silica lay 0.5 eV too low on silicon, on average, and 0.5 eV too high on germanium. Barriers for holes were 0.7 eV too high on average, and Al₂O₃'s and HfO₂'s on silicon 0.9 to 2.3 eV too high. Nine of the alloy channels weren't compared, SiGe among them. The channel's gap, which the barrier for electrons subtracts, is unchecked, as are the density, the permittivity and the bonds.", "properties": {}}, "caveats": ["The potential feels no long-range field, and it sets where the ions near the interface end up, and so the interface's dipole. Melting eight pairs again in r²SCAN moved their mean barriers by up to 0.7 eV, and the standard errors leave that out.", "A stack has a gap if r²SCAN gives it over 0.3 eV at its one k-point. The others are averaged in, and the mean is unsound if they are the majority.", "By our own rule, a cell is partly crystallised if its cations' strongest Bragg peak is over half a perfect crystal's. Glassy ones have 0.15 to 0.4 of it, and some lie between.", "The hybrid's gaps of these glasses can miss those of real films by about 2 eV either way. Silica's is 9.9 eV against a measured 8.9 (Afanas'ev and Stesmans, 2000)."], "against_photoemission": "This very pair wasn't compared. In the check's Al₂O₃ on InAs, the insulator's conduction edge over the channel's valence edge is 0.26 eV above one group's measured value, and the barrier for holes is 0.80 eV above what follows from that group's gap of the insulator. This design may miss by another amount.", "this_stack": {"electron_barrier_ev": 2.201, "hole_barrier_ev": 3.43, "r2scan_gap_at_one_k_point_ev": 1.247}, "mean_of_all_stacks": {"electron_barrier_ev": 2.671, "hole_barrier_ev": 2.96, "percent_with_a_gap": 100.0}, "partly_crystallised": false, "strongest_bragg_peak_of_the_cations": 0.201, "mean_atom_of_the_channel_faces": {"bonds_to_insulator_anions": 2.5, "bonds_to_insulator_cations": 0.312, "bonds_along_the_face": 0.0, "share_with_under_four_bonds": 0.062}, "largest_force_left_ev_angstrom": 0.146, "quench_ps": 14.1, "structure_from_learned_potential": {"lattice_angstrom": [[12.219, 0.0, 0.0], [0.0, 12.219, 0.0], [0.0, 0.0, 35.086]], "sites_fractional": [["In", 0.999, 0.9859, 0.4169], ["In", 0.2803, 0.322, 0.4427], ["In", 0.0318, 0.4968, 0.4508], ["In", 0.2403, 0.7134, 0.4407], ["In", 0.5027, 0.0386, 0.432], ["In", 0.7401, 0.2385, 0.4338], ["In", 0.5221, 0.4982, 0.4239], ["In", 0.7197, 0.7296, 0.4186], ["As", 0.1285, 0.3882, 0.3938], ["As", 0.3607, 0.1484, 0.3934], ["As", 0.15, 0.8632, 0.3915], ["As", 0.3743, 0.6232, 0.3904], ["As", 0.6459, 0.3715, 0.3834], ["As", 0.8751, 0.132, 0.3876], ["As", 0.615, 0.8922, 0.3884], ["As", 0.8868, 0.6183, 0.3947], ["In", 0.0081, 0.2594, 0.3479], ["In", 0.26, 0.0086, 0.3484], ["In", 0.0003, 0.7478, 0.3491], ["In", 0.2503, 0.5026, 0.3465], ["In", 0.4997, 0.2499, 0.3479], ["In", 0.7504, 0.0004, 0.3455], ["In", 0.4982, 0.7537, 0.3475], ["In", 0.7644, 0.5112, 0.346], ["As", 0.125, 0.125, 0.3047], ["As", 0.375, 0.375, 0.3047], ["As", 0.125, 0.625, 0.3047], ["As", 0.375, 0.875, 0.3047], ["As", 0.625, 0.125, 0.3047], ["As", 0.875, 0.375, 0.3047], ["As", 0.625, 0.625, 0.3047], ["As", 0.875, 0.875, 0.3047], ["In", 0.0, 0.0, 0.2612], ["In", 0.25, 0.25, 0.2612], ["In", 0.0, 0.5, 0.2612], ["In", 0.25, 0.75, 0.2612], ["In", 0.5, 0.0, 0.2612], ["In", 0.75, 0.25, 0.2612], ["In", 0.5, 0.5, 0.2612], ["In", 0.75, 0.75, 0.2612], ["As", 0.125, 0.375, 0.2177], ["As", 0.375, 0.125, 0.2177], ["As", 0.125, 0.875, 0.2177], ["As", 0.375, 0.625, 0.2177], ["As", 0.625, 0.375, 0.2177], ["As", 0.875, 0.125, 0.2177], ["As", 0.625, 0.875, 0.2177], ["As", 0.875, 0.625, 0.2177], ["In", 0.0, 0.25, 0.1741], ["In", 0.25, 0.0, 0.1741], ["In", 0.0, 0.75, 0.1741], ["In", 0.25, 0.5, 0.1741], ["In", 0.5, 0.25, 0.1741], ["In", 0.75, 0.0, 0.1741], ["In", 0.5, 0.75, 0.1741], ["In", 0.75, 0.5, 0.1741], ["As", 0.125, 0.125, 0.1306], ["As", 0.375, 0.375, 0.1306], ["As", 0.125, 0.625, 0.1306], ["As", 0.375, 0.875, 0.1306], ["As", 0.625, 0.125, 0.1306], ["As", 0.875, 0.375, 0.1306], ["As", 0.625, 0.625, 0.1306], ["As", 0.875, 0.875, 0.1306], ["In", 0.0049, 0.9982, 0.0871], ["In", 0.2427, 0.2593, 0.0866], ["In", 0.9955, 0.5036, 0.0847], ["In", 0.2437, 0.7534, 0.0869], ["In", 0.5083, 0.9927, 0.0887], ["In", 0.75, 0.2525, 0.0851], ["In", 0.4964, 0.5008, 0.087], ["In", 0.7471, 0.7536, 0.0868], ["As", 0.126, 0.3859, 0.0387], ["As", 0.3715, 0.1197, 0.0501], ["As", 0.1001, 0.8556, 0.0423], ["As", 0.362, 0.6164, 0.0459], ["As", 0.6146, 0.3719, 0.0393], ["As", 0.8805, 0.1263, 0.0425], ["As", 0.6112, 0.8609, 0.0427], ["As", 0.859, 0.6223, 0.04], ["In", 0.0059, 0.2503, 0.9979], ["In", 0.2559, 0.9714, 0.0151], ["In", 0.9612, 0.7057, 0.98], ["In", 0.2706, 0.4828, 0.9883], ["In", 0.499, 0.2197, 0.0011], ["In", 0.7713, 0.9628, 0.0097], ["In", 0.4537, 0.7385, 0.9933], ["In", 0.6911, 0.5441, 0.9993], ["Al", 0.8938, 0.4625, 0.7856], ["O", 0.4021, 0.2508, 0.7685], ["O", 0.0361, 0.8312, 0.6391], ["Nb", 0.4457, 0.1988, 0.6405], ["O", 0.6623, 0.861, 0.7558], ["Al", 0.3452, 0.6342, 0.9115], ["Nb", 0.1996, 0.862, 0.834], ["Al", 0.7832, 0.0326, 0.8648], ["Nb", 0.3141, 0.7217, 0.6474], ["O", 0.839, 0.5881, 0.7636], ["Al", 0.5719, 0.9137, 0.5149], ["O", 0.1127, 0.0402, 0.6672], ["O", 0.763, 0.9957, 0.8165], ["O", 0.8785, 0.7079, 0.8435], ["Al", 0.1852, 0.1592, 0.681], ["Nb", 0.8011, 0.8345, 0.7306], ["Al", 0.0658, 0.7149, 0.5109], ["O", 0.9498, 0.3261, 0.8101], ["O", 0.1684, 0.4232, 0.9345], ["O", 0.9439, 0.772, 0.9195], ["O", 0.0413, 0.5731, 0.8811], ["O", 0.1862, 0.964, 0.7945], ["O", 0.2276, 0.1223, 0.7279], ["O", 0.3577, 0.3161, 0.9778], ["Nb", 0.6408, 0.9844, 0.7873], ["Nb", 0.0727, 0.9531, 0.5396], ["Al", 0.4263, 0.0025, 0.5779], ["O", 0.2599, 0.8638, 0.6492], ["O", 0.8057, 0.7151, 0.6992], ["O", 0.7562, 0.5273, 0.6064], ["O", 0.0632, 0.0917, 0.5139], ["Al", 0.6351, 0.6738, 0.4953], ["Nb", 0.4725, 0.7302, 0.5709], ["O", 0.7249, 0.172, 0.6828], ["Nb", 0.8617, 0.4759, 0.6371], ["O", 0.3182, 0.4214, 0.5507], ["O", 0.1369, 0.1895, 0.966], ["O", 0.4551, 0.0585, 0.6241], ["Al", 0.6305, 0.1922, 0.7174], ["O", 0.1013, 0.7544, 0.7973], ["O", 0.9745, 0.5479, 0.9526], ["O", 0.3003, 0.1974, 0.6549], ["O", 0.8946, 0.3937, 0.8854], ["O", 0.903, 0.8216, 0.7674], ["O", 0.9222, 0.9389, 0.5417], ["O", 0.3827, 0.6079, 0.5622], ["O", 0.4895, 0.9523, 0.4788], ["O", 0.8488, 0.2548, 0.4796], ["O", 0.354, 0.6038, 0.9596], ["Nb", 0.8431, 0.8611, 0.4999], ["O", 0.5913, 0.1735, 0.4543], ["Al", 0.5405, 0.289, 0.4797], ["O", 0.4465, 0.3677, 0.4527], ["Al", 0.5934, 0.7329, 0.9276], ["Al", 0.6524, 0.3445, 0.7916], ["Nb", 0.3197, 0.2508, 0.5427], ["O", 0.895, 0.927, 0.4575], ["O", 0.5902, 0.6476, 0.9694], ["O", 0.7356, 0.4709, 0.9482], ["O", 0.7916, 0.51, 0.6813], ["O", 0.8554, 0.3203, 0.6289], ["Nb", 0.124, 0.0726, 0.7608], ["O", 0.0986, 0.7675, 0.8656], ["Al", 0.6612, 0.5413, 0.5691], ["O", 0.3201, 0.6744, 0.4917], ["Nb", 0.1069, 0.3267, 0.8127], ["O", 0.6017, 0.63, 0.4485], ["O", 0.8778, 0.8558, 0.9826], ["O", 0.6902, 0.57, 0.5214], ["Nb", 0.5936, 0.2991, 0.5696], ["O", 0.7116, 0.2311, 0.9506], ["O", 0.1254, 0.1771, 0.8037], ["O", 0.6193, 0.0873, 0.7499], ["O", 0.4436, 0.9584, 0.8973], ["Al", 0.6757, 0.097, 0.938], ["O", 0.7098, 0.7344, 0.9016], ["Al", 0.141, 0.9341, 0.6355], ["O", 0.7085, 0.3229, 0.8808], ["Al", 0.691, 0.056, 0.5572], ["O", 0.857, 0.9472, 0.7026], ["Nb", 0.114, 0.8284, 0.9179], ["Nb", 0.0433, 0.2508, 0.5205], ["O", 0.7097, 0.2231, 0.8115], ["O", 0.333, 0.6584, 0.6936], ["O", 0.717, 0.9538, 0.5208], ["O", 0.2766, 0.7698, 0.9084], ["O", 0.2962, 0.2735, 0.8988], ["O", 0.922, 0.7352, 0.5065], ["O", 0.278, 0.3548, 0.8297], ["Al", 0.2433, 0.4025, 0.8834], ["O", 0.1212, 0.7443, 0.9608], ["O", 0.9367, 0.3282, 0.95], ["O", 0.1378, 0.3747, 0.7633], ["O", 0.2946, 0.2288, 0.4925], ["O", 0.671, 0.1909, 0.5422], ["Al", 0.4556, 0.9695, 0.9512], ["O", 0.3449, 0.8236, 0.8364], ["O", 0.2087, 0.4746, 0.6967], ["O", 0.0978, 0.2724, 0.6844], ["Al", 0.3931, 0.8269, 0.8844], ["O", 0.6518, 0.0659, 0.8878], ["O", 0.6118, 0.3145, 0.7443], ["O", 0.4538, 0.1658, 0.8493], ["O", 0.3438, 0.1086, 0.5592], ["O", 0.1881, 0.9442, 0.8768], ["Nb", 0.2747, 0.2163, 0.947], ["Al", 0.833, 0.7739, 0.8857], ["Nb", 0.8053, 0.172, 0.6384], ["O", 0.4841, 0.2798, 0.5265], ["O", 0.4194, 0.2983, 0.5975], ["O", 0.1073, 0.3729, 0.8659], ["Nb", 0.8996, 0.5873, 0.7163], ["O", 0.0906, 0.6567, 0.4628], ["O", 0.5421, 0.4576, 0.5786], ["O", 0.3445, 0.0845, 0.9513], ["O", 0.0709, 0.9274, 0.7322], ["Nb", 0.0211, 0.4538, 0.9167], ["O", 0.3068, 0.5272, 0.8833], ["Nb", 0.8158, 0.2869, 0.8439], ["O", 0.9259, 0.3197, 0.5428], ["Al", 0.3427, 0.5129, 0.6846], ["Al", 0.9833, 0.0215, 0.6969], ["O", 0.3663, 0.8905, 0.9821], ["O", 0.4288, 0.4366, 0.7108], ["O", 0.1396, 0.9735, 0.5868], ["O", 0.9212, 0.1026, 0.6577], ["Nb", 0.0519, 0.708, 0.6088], ["O", 0.4496, 0.7426, 0.6263], ["Al", 0.4014, 0.4691, 0.5908], ["O", 0.242, 0.469, 0.4754], ["O", 0.5462, 0.8515, 0.9516], ["O", 0.0205, 0.684, 0.7222], ["O", 0.5291, 0.378, 0.8151], ["O", 0.3628, 0.5187, 0.6351], ["O", 0.5016, 0.218, 0.6932], ["O", 0.557, 0.9982, 0.5574], ["O", 0.609, 0.2368, 0.6182], ["O", 0.7232, 0.7797, 0.4776], ["O", 0.6064, 0.6736, 0.5827], ["Nb", 0.2684, 0.552, 0.5182], ["O", 0.5484, 0.7694, 0.5205], ["O", 0.9985, 0.1176, 0.7356], ["Nb", 0.8023, 0.38, 0.5072], ["O", 0.4712, 0.7094, 0.8982], ["O", 0.8431, 0.9212, 0.8871], ["O", 0.0542, 0.7726, 0.5617], ["O", 0.7675, 0.4194, 0.8048], ["O", 0.7177, 0.3893, 0.5562], ["O", 0.1316, 0.5964, 0.5332], ["O", 0.8887, 0.482, 0.4835], ["O", 0.8611, 0.1535, 0.8643], ["O", 0.7893, 0.0202, 0.9513], ["O", 0.162, 0.2661, 0.5539], ["O", 0.5523, 0.0815, 0.9637], ["O", 0.0754, 0.3287, 0.4785], ["O", 0.1222, 0.8553, 0.5024], ["O", 0.7674, 0.0756, 0.5987], ["Al", 0.5168, 0.0469, 0.8667], ["Al", 0.8963, 0.9222, 0.9373], ["Nb", 0.7872, 0.3472, 0.9283], ["O", 0.6645, 0.3661, 0.4791], ["Nb", 0.0151, 0.6531, 0.8364], ["Nb", 0.4118, 0.2847, 0.8195], ["O", 0.0407, 0.9533, 0.9346], ["O", 0.3941, 0.8668, 0.5682], ["O", 0.1943, 0.6609, 0.6181], ["O", 0.0121, 0.5271, 0.8067], ["Al", 0.0421, 0.7972, 0.7531], ["O", 0.5336, 0.9738, 0.8233], ["Al", 0.4676, 0.3201, 0.7304], ["O", 0.9553, 0.5932, 0.6119], ["O", 0.9451, 0.4346, 0.7389], ["O", 0.9966, 0.4948, 0.6756], ["Nb", 0.0859, 0.4029, 0.7098]]}, "structure_after_r2scan": {"lattice_angstrom": [[12.219, 0.0, 0.0], [0.0, 12.219, 0.0], [0.0, 0.0, 35.086]], "sites_fractional": [["In", 0.9974, 0.9888, 0.4173], ["In", 0.2788, 0.3174, 0.4462], ["In", 0.0384, 0.483, 0.4555], ["In", 0.2354, 0.7134, 0.4447], ["In", 0.5007, 0.0346, 0.4341], ["In", 0.7342, 0.236, 0.4334], ["In", 0.5167, 0.499, 0.4264], ["In", 0.7202, 0.7265, 0.4207], ["As", 0.1297, 0.3831, 0.3957], ["As", 0.3589, 0.1453, 0.3952], ["As", 0.1469, 0.8611, 0.3937], ["As", 0.3701, 0.6245, 0.3928], ["As", 0.6397, 0.3729, 0.3849], ["As", 0.871, 0.1302, 0.3874], ["As", 0.6149, 0.8885, 0.3902], ["As", 0.8862, 0.6127, 0.3973], ["In", 0.0069, 0.2578, 0.3484], ["In", 0.2578, 0.0059, 0.3492], ["In", 0.9967, 0.7438, 0.3503], ["In", 0.2492, 0.5014, 0.3479], ["In", 0.4968, 0.2476, 0.3487], ["In", 0.7472, 0.9965, 0.3457], ["In", 0.4966, 0.7519, 0.3483], ["In", 0.763, 0.5096, 0.3471], ["As", 0.125, 0.125, 0.3047], ["As", 0.375, 0.375, 0.3047], ["As", 0.125, 0.625, 0.3047], ["As", 0.375, 0.875, 0.3047], ["As", 0.625, 0.125, 0.3047], ["As", 0.875, 0.375, 0.3047], ["As", 0.625, 0.625, 0.3047], ["As", 0.875, 0.875, 0.3047], ["In", 0.0, 0.0, 0.2612], ["In", 0.25, 0.25, 0.2612], ["In", 0.0, 0.5, 0.2612], ["In", 0.25, 0.75, 0.2612], ["In", 0.5, 0.0, 0.2612], ["In", 0.75, 0.25, 0.2612], ["In", 0.5, 0.5, 0.2612], ["In", 0.75, 0.75, 0.2612], ["As", 0.125, 0.375, 0.2177], ["As", 0.375, 0.125, 0.2177], ["As", 0.125, 0.875, 0.2177], ["As", 0.375, 0.625, 0.2177], ["As", 0.625, 0.375, 0.2177], ["As", 0.875, 0.125, 0.2177], ["As", 0.625, 0.875, 0.2177], ["As", 0.875, 0.625, 0.2177], ["In", 0.0, 0.25, 0.1741], ["In", 0.25, 0.0, 0.1741], ["In", 0.0, 0.75, 0.1741], ["In", 0.25, 0.5, 0.1741], ["In", 0.5, 0.25, 0.1741], ["In", 0.75, 0.0, 0.1741], ["In", 0.5, 0.75, 0.1741], ["In", 0.75, 0.5, 0.1741], ["As", 0.125, 0.125, 0.1306], ["As", 0.375, 0.375, 0.1306], ["As", 0.125, 0.625, 0.1306], ["As", 0.375, 0.875, 0.1306], ["As", 0.625, 0.125, 0.1306], ["As", 0.875, 0.375, 0.1306], ["As", 0.625, 0.625, 0.1306], ["As", 0.875, 0.875, 0.1306], ["In", 0.0073, 0.995, 0.0867], ["In", 0.2457, 0.2562, 0.087], ["In", 0.9989, 0.5002, 0.0854], ["In", 0.2443, 0.7538, 0.0866], ["In", 0.5099, 0.9902, 0.0886], ["In", 0.7521, 0.2496, 0.0855], ["In", 0.4987, 0.4981, 0.0871], ["In", 0.7486, 0.7517, 0.0872], ["As", 0.1302, 0.3838, 0.0398], ["As", 0.3737, 0.1166, 0.0503], ["As", 0.1042, 0.8554, 0.0408], ["As", 0.3603, 0.6115, 0.0471], ["As", 0.6169, 0.3674, 0.0401], ["As", 0.8787, 0.1198, 0.0427], ["As", 0.6118, 0.856, 0.0427], ["As", 0.8627, 0.6181, 0.0417], ["In", 0.0096, 0.2439, 0.0013], ["In", 0.2585, 0.9737, 0.012], ["In", 0.9702, 0.6991, 0.9828], ["In", 0.2756, 0.4748, 0.9893], ["In", 0.5047, 0.2134, 0.0019], ["In", 0.7739, 0.9535, 0.0096], ["In", 0.4572, 0.73, 0.9949], ["In", 0.6965, 0.5373, 0.0012], ["Al", 0.9007, 0.4463, 0.7886], ["O", 0.4055, 0.2437, 0.7696], ["O", 0.0377, 0.8177, 0.6438], ["Nb", 0.4496, 0.1927, 0.6426], ["O", 0.6663, 0.8454, 0.7585], ["Al", 0.353, 0.625, 0.9132], ["Nb", 0.2043, 0.8424, 0.8345], ["Al", 0.7853, 0.0195, 0.8665], ["Nb", 0.3176, 0.7067, 0.6502], ["O", 0.8506, 0.5741, 0.7673], ["Al", 0.5766, 0.9129, 0.517], ["O", 0.1177, 0.0264, 0.6708], ["O", 0.7676, 0.9835, 0.8181], ["O", 0.8854, 0.6979, 0.8447], ["Al", 0.1903, 0.1446, 0.6846], ["Nb", 0.8028, 0.819, 0.7317], ["Al", 0.0645, 0.7053, 0.5144], ["O", 0.9536, 0.3106, 0.8133], ["O", 0.1733, 0.4116, 0.9371], ["O", 0.954, 0.76, 0.9201], ["O", 0.0318, 0.559, 0.8842], ["O", 0.1883, 0.949, 0.7967], ["O", 0.2296, 0.1088, 0.7319], ["O", 0.3608, 0.3068, 0.9797], ["Nb", 0.6453, 0.9707, 0.7887], ["Nb", 0.0795, 0.938, 0.5433], ["Al", 0.4328, 0.9992, 0.5808], ["O", 0.2612, 0.8471, 0.6545], ["O", 0.8127, 0.6972, 0.7015], ["O", 0.7547, 0.5159, 0.6112], ["O", 0.0774, 0.0786, 0.5186], ["Al", 0.6358, 0.6746, 0.4976], ["Nb", 0.4779, 0.7253, 0.5744], ["O", 0.7305, 0.1635, 0.6848], ["Nb", 0.8638, 0.4636, 0.6399], ["O", 0.3246, 0.4171, 0.5528], ["O", 0.1403, 0.1811, 0.9695], ["O", 0.4625, 0.0521, 0.6273], ["Al", 0.6359, 0.1808, 0.7194], ["O", 0.103, 0.7409, 0.799], ["O", 0.9854, 0.5381, 0.957], ["O", 0.3064, 0.186, 0.6595], ["O", 0.8985, 0.3774, 0.8882], ["O", 0.9049, 0.8065, 0.7684], ["O", 0.9279, 0.9315, 0.5435], ["O", 0.3869, 0.6033, 0.5654], ["O", 0.4913, 0.9495, 0.4815], ["O", 0.8436, 0.237, 0.4789], ["O", 0.3635, 0.5931, 0.9612], ["Nb", 0.8468, 0.8582, 0.5014], ["O", 0.5869, 0.1719, 0.456], ["Al", 0.5402, 0.2876, 0.4819], ["O", 0.4437, 0.3697, 0.4574], ["Al", 0.6001, 0.7243, 0.9293], ["Al", 0.657, 0.332, 0.7947], ["Nb", 0.324, 0.2468, 0.546], ["O", 0.9014, 0.9241, 0.4595], ["O", 0.5959, 0.6423, 0.972], ["O", 0.7413, 0.4642, 0.95], ["O", 0.7977, 0.4915, 0.6854], ["O", 0.8612, 0.3077, 0.6314], ["Nb", 0.1253, 0.0602, 0.7645], ["O", 0.1169, 0.7372, 0.8676], ["Al", 0.6661, 0.5363, 0.5718], ["O", 0.3238, 0.6666, 0.4939], ["Nb", 0.1113, 0.3177, 0.8154], ["O", 0.6005, 0.6291, 0.4512], ["O", 0.8799, 0.8457, 0.9825], ["O", 0.6889, 0.5753, 0.5253], ["Nb", 0.5997, 0.2957, 0.5716], ["O", 0.7131, 0.2224, 0.9535], ["O", 0.1281, 0.1672, 0.8071], ["O", 0.6249, 0.0747, 0.7516], ["O", 0.4449, 0.9511, 0.8986], ["Al", 0.6795, 0.0885, 0.9391], ["O", 0.719, 0.7207, 0.9046], ["Al", 0.1446, 0.9185, 0.6397], ["O", 0.7105, 0.313, 0.8833], ["Al", 0.6972, 0.0535, 0.559], ["O", 0.8598, 0.9325, 0.7046], ["Nb", 0.1196, 0.8126, 0.9192], ["Nb", 0.0548, 0.2352, 0.5242], ["O", 0.711, 0.2109, 0.8154], ["O", 0.3356, 0.6456, 0.697], ["O", 0.7215, 0.951, 0.5231], ["O", 0.2858, 0.7614, 0.9118], ["O", 0.2992, 0.2634, 0.9012], ["O", 0.9218, 0.7301, 0.5084], ["O", 0.2816, 0.3462, 0.8321], ["Al", 0.2471, 0.3928, 0.8855], ["O", 0.1309, 0.7326, 0.9629], ["O", 0.9385, 0.3205, 0.9533], ["O", 0.143, 0.3613, 0.7657], ["O", 0.2976, 0.2231, 0.496], ["O", 0.6847, 0.19, 0.5447], ["Al", 0.4609, 0.9605, 0.9522], ["O", 0.3507, 0.8094, 0.8385], ["O", 0.2188, 0.4524, 0.6988], ["O", 0.0997, 0.2553, 0.6882], ["Al", 0.3992, 0.8173, 0.8862], ["O", 0.6544, 0.0545, 0.8892], ["O", 0.618, 0.3016, 0.7473], ["O", 0.4569, 0.1559, 0.8501], ["O", 0.3486, 0.1059, 0.5638], ["O", 0.185, 0.9248, 0.8769], ["Nb", 0.2767, 0.2076, 0.9493], ["Al", 0.8406, 0.7608, 0.8875], ["Nb", 0.8128, 0.1596, 0.6409], ["O", 0.49, 0.2733, 0.5298], ["O", 0.4195, 0.2958, 0.6011], ["O", 0.1108, 0.3643, 0.8687], ["Nb", 0.9073, 0.5709, 0.7193], ["O", 0.0911, 0.6453, 0.4671], ["O", 0.5472, 0.4516, 0.5814], ["O", 0.3439, 0.0733, 0.9545], ["O", 0.0728, 0.9143, 0.7344], ["Nb", 0.0247, 0.4415, 0.9206], ["O", 0.3101, 0.518, 0.8857], ["Nb", 0.8202, 0.2737, 0.847], ["O", 0.9277, 0.29, 0.5444], ["Al", 0.3492, 0.5018, 0.6873], ["Al", 0.9872, 0.0064, 0.7001], ["O", 0.3753, 0.8831, 0.9846], ["O", 0.4403, 0.4295, 0.7129], ["O", 0.1434, 0.9577, 0.5911], ["O", 0.9269, 0.0889, 0.6607], ["Nb", 0.0512, 0.6977, 0.612], ["O", 0.4522, 0.7354, 0.6299], ["Al", 0.4059, 0.4645, 0.5931], ["O", 0.2342, 0.4616, 0.4797], ["O", 0.5536, 0.8452, 0.9517], ["O", 0.0281, 0.6676, 0.7248], ["O", 0.533, 0.3673, 0.8178], ["O", 0.3661, 0.5144, 0.6376], ["O", 0.5084, 0.2102, 0.6951], ["O", 0.5615, 0.9995, 0.5591], ["O", 0.6107, 0.231, 0.6197], ["O", 0.7238, 0.7798, 0.4792], ["O", 0.609, 0.6672, 0.5877], ["Nb", 0.2701, 0.5476, 0.521], ["O", 0.5531, 0.7699, 0.5248], ["O", 0.9996, 0.1022, 0.7393], ["Nb", 0.8067, 0.3573, 0.5091], ["O", 0.4785, 0.7, 0.8997], ["O", 0.8479, 0.9085, 0.8887], ["O", 0.0492, 0.7649, 0.5652], ["O", 0.773, 0.4059, 0.8076], ["O", 0.7233, 0.3872, 0.558], ["O", 0.1353, 0.5922, 0.5383], ["O", 0.8958, 0.4625, 0.4887], ["O", 0.8631, 0.1401, 0.8678], ["O", 0.7956, 0.0135, 0.9518], ["O", 0.1687, 0.2632, 0.559], ["O", 0.5552, 0.0735, 0.9646], ["O", 0.0801, 0.3116, 0.4814], ["O", 0.1316, 0.84, 0.5065], ["O", 0.7699, 0.0649, 0.6017], ["Al", 0.52, 0.0372, 0.8675], ["Al", 0.9028, 0.914, 0.938], ["Nb", 0.7889, 0.3383, 0.9306], ["O", 0.666, 0.3605, 0.4826], ["Nb", 0.0199, 0.6377, 0.8385], ["Nb", 0.415, 0.2753, 0.8207], ["O", 0.0481, 0.9389, 0.9365], ["O", 0.4006, 0.8631, 0.573], ["O", 0.1936, 0.6517, 0.6208], ["O", 0.0218, 0.5073, 0.8102], ["Al", 0.045, 0.7838, 0.7546], ["O", 0.5382, 0.9616, 0.825], ["Al", 0.4757, 0.3111, 0.7321], ["O", 0.9554, 0.5814, 0.6159], ["O", 0.951, 0.4183, 0.7419], ["O", 0.0027, 0.481, 0.6787], ["Nb", 0.092, 0.3875, 0.7122]]}, "definitions": "The barrier for holes is the channel's valence edge less the insulator's, and that for electrons is the insulator's conduction edge less the channel's. By our own rule, the glass's valence edge passes over one filled level for every 20 anions, which in oxides usually puts it 0.2 to 0.7 eV under the highest, and with nitrogen can put it further. Its conduction edge passes over up to as many empty levels that are spread over fewer than ten atoms.", "run_times": ["r²SCAN and HSE06 on the channel's crystal in our DFT code (8 atoms): 52 s on 16 vCPUs (AMD EPYC).", "melt, quench and vibrations of the glass with PET-MAD, 6 runs (108 atoms): 1,263 to 2,820 s each on 4 vCPUs (AMD EPYC, Intel Xeon).", "r²SCAN relaxation of the glass in our DFT code, 6 runs (108 atoms): 169 to 514 s each on 16 vCPUs (AMD EPYC, Intel Xeon).", "levels of the glass in our DFT code, once with HSE06 and twice with dielectric-dependent PBE0, 6 runs (108 atoms): 266 to 486 s each on 16 vCPUs (AMD EPYC, Intel Xeon).", "melt and quench of the insulator on the channel with PET-MAD, 10 runs (262 atoms): 832 to 2,066 s each on 16 vCPUs (AMD EPYC).", "r²SCAN relaxation of the stack in our DFT code, 10 runs (262 atoms): 267 to 650 s each on 16 vCPUs (AMD EPYC, Intel Xeon)."]}